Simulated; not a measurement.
{"formula": "MgCuAu4", "space_group": "C2/m", "property": "relaxed structure and formation energy", "method": {"name": "r²SCAN", "program": "dft", "known_error": "On alloys and other crystals with few anions or none in our tests, it missed measured formation enthalpies by 0.05 eV per atom and volumes by 1.5% on average. Its competing phases and elements may have used any of our builds. Put on one zero, their energies agreed within 0.13 meV per atom in nine of ten, but about one magnetic run in fifty ended in another state."}, "notes": ["A learned potential took the relaxation's first steps, and DFT finished it. No distortion of lower symmetry was looked for, except any that an order of spins or orbitals brings, so the crystal may be unstable against one.", "The values with spin–orbit coupling rest on a further run, with no atom moved. All the others leave it out.", "The hull is built from a list of measured and predicted phases of these elements, in the same method. Most of those were relaxed by a learned potential and then loosely by DFT, which in a few left the potential's cell as it was.", "In our tests the cohesive energies of 22 transition metals missed by 0.4 eV per atom on average, and a compound carries its elements' errors in proportion.", "The states at the Fermi level are averaged over about 0.1 eV.", "A label such as Au1 counts that element's sites, in the structure's order.", "The formation energy is relative to hcp Mg, fcc Cu and fcc Au.", "Our list of phases has no other structure of this formula, so none was compared."], "structure": {"cell": {"a": 9.502, "b": 3.661, "c": 5.985, "beta": 108.39}, "sites": [["Mg", "2a", 0, 0, 0], ["Cu", "2c", 0, 0, 0.5], ["Au", "4i", 0.3367, 0, 0.1761], ["Au", "4i", 0.3473, 0, 0.6646]], "relaxed_in": "r²SCAN", "before_relaxation": {"source": "a calculated one from the Alexandria database", "space_group": "C2/m", "cell": {"a": 9.66, "b": 3.768, "c": 5.916, "beta": 108.13}, "sites": [["Mg", "2a", 0, 0, 0], ["Cu", "2c", 0, 0, 0.5], ["Au", "4i", 0.3384, 0, 0.174], ["Au", "4i", 0.3462, 0, 0.666]]}}, "values": {"formation_energy_eV_per_atom": -0.251, "energy_above_hull_meV_per_atom": 39, "cohesive_energy_eV_per_atom": 3.47, "band_gap_eV": 0.0, "states_at_fermi_level_per_eV_per_atom": 0.28, "unenhanced_sommerfeld_coefficient_mJ_per_K2_per_mol_of_atoms": 0.66, "density_g_per_cm3": 14.72, "volume_Å3_per_atom": 16.46, "magnetic_order": "none", "formation_energy_with_spin_orbit_eV_per_atom": -0.256, "band_gap_with_spin_orbit_eV": 0.0, "states_at_fermi_level_with_spin_orbit_per_eV_per_atom": 0.29, "dimensions_of_bonding": 3, "is_polar": false, "nearest_neighbours_Å": {"Cu–Au": 2.71, "Mg–Au": 2.77}, "neighbours": {"Mg": "10 Au (4 at 2.77, 4 at 2.81 and 2 at 3.04 Å) and 2 Cu at 2.99 Å [cuboctahedron]", "Cu": "10 Au (4 at 2.71, 4 at 2.76 and 2 at 3.13 Å) and 2 Mg at 2.99 Å [cuboctahedron]", "Au1": "2 Cu at 2.76 Å, 3 Mg (2 at 2.81 and 1 at 3.04 Å) and 7 Au at 2.85 to 3.09 Å [cuboctahedron]", "Au2": "3 Cu (2 at 2.71 and 1 at 3.13 Å), 2 Mg at 2.77 Å and 7 Au (1 at 2.85, 5 at 2.89 and 1 at 3.09 Å) [cuboctahedron]"}, "shortest_distances_of_other_pairs_Å": {"Mg–Mg": 3.66, "Cu–Cu": 3.66}, "lowest_mixture_of_other_formulas": [{"formula": "MgAu3", "space_group": "Cmcm", "share_of_atoms": 0.667, "formation_energy_eV_per_atom": -0.408, "structure_is_from": "the Materials Project"}, {"formula": "CuAu", "space_group": "P4/mmm", "share_of_atoms": 0.333, "formation_energy_eV_per_atom": -0.055, "structure_is_from": "the Materials Project"}], "energy_above_that_mixture_meV_per_atom": 39}, "notes_on_the_results": {"notes": ["No lower state came from starting with parallel spins."]}, "run_times": {"relaxation_and_ground_state": ["The learned potential PET-MAD, first guess at the structure, which DFT may not use (6 atoms): 11 s on 4 vCPUs (AMD EPYC).", "r²SCAN single point, 5 runs (6 atoms): from 8 s (100 k-points, spin-polarised) to 21 s (972 k-points) on 4 vCPUs (AMD EPYC), summing to 61 s.", "r²SCAN relaxation, 2 runs (6 atoms): 11 s (392 k-points, 9 steps) and 24 s (972 k-points, 8 steps) on 16 vCPUs (AMD EPYC).", "r²SCAN single point with band energies (6 atoms, 525 k-points, bands at 577 k-points): 10 s on 16 vCPUs (AMD EPYC).", "r²SCAN single point with density of states (6 atoms, 225 k-points, 1,800-point k-mesh for the density of states): 9 s on 16 vCPUs (AMD EPYC).", "r²SCAN+SOC single point with density of states (6 atoms, 225 k-points, 1,800-point k-mesh for the density of states): 30 s on 16 vCPUs (AMD EPYC).", "Together these used 27 vCPU-minutes."]}}